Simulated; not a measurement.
{"series": "A molecule breaks one of a surface atom's bonds (the etchant: HF; the surface: Si₀.₅Ge₀.₅(100)-(2×1), with one H on each dimer atom; the site: 6; the bond: to *Si (a back bond); the atom's end groups: F; the atom's bonds to the solid: 3)", "what_changes": "the proton's relay", "about": "These values are gathered from the members' own records, and the series may have further members that aren't given here. A pair of members is compared in the methods that have both. The methods disagree on it if two put it in opposite orders, each by more than any stated margin, and it's otherwise too close to tell if one is within that margin. Signs are counted likewise. A percentage is null where the mean size is within the margin. Agreement between methods doesn't show that they're right.", "quantities": [{"quantity": "the barrier from the lowest earlier minimum on the surface to the saddle, in eV", "methods_and_checks": ["Plane-wave PAW DFT on slabs in VASP 6.6.1, with no zero-point terms. A learned potential proposed the structures, r²SCAN+rVV10 converged them, and any other method is a single point on those. Where 17 saddles from the same search were set against experiments, mostly for small molecules on silicon and metals, r²SCAN+rVV10's energy from the gas was off by 0.38 eV on average (70% of their mean size), and too low in 16. Against seven measured activation energies of eliminations from silanes, halodisilanes and germanes in the gas, r²SCAN+rVV10 with zero-point terms was off by 0.18 eV on average (8%), and missed our mark on the changes between like reactions (0.28 eV off, or about 100% of their mean size). On those molecules ωB97M-V (7%) and CCSD(T) (5%) met our marks. The highest step of one atom's removal didn't predict the measured activation energies of eight whole etches of Si and SiO₂, and missed our mark. Three of those, all by halogens or their atoms, had a stage for which no path to a stable product was found, and the other five were off by 0.8 eV on average (about 80%). These checks, and any counts of repeated searches, are from calculations in our DFT code, another code. The quickest 26 of 28 steps that were searched afresh in both codes had the same sort of outcome, though in one a search found only a part of the path. Their r²SCAN+rVV10 barriers and other energies differed by a mean 0.018 eV (under 2%), and by at most 0.05 eV but for two reaction energies (0.13 and 0.28 eV), whose searches probably found different products. The other 2 weren't compared. RPBE has no dispersion term, so can put a state that dispersion binds, as it does a large adsorbed molecule, far too high. The methods' agreement is therefore also counted without it. A value “on a cluster” is a hybrid's on the slab, corrected to the named method on a cluster that is cut from it, and so isn't independent of that hybrid's."], "members": [{"member": "H₂O", "note": "Its own record lists a doubt.", "r²SCAN+rVV10": 1.16, "HSE06-D3(BJ)": 1.26, "rev-vdW-DF2": 1.17, "RPBE": 1.52, "ωB97M-V on a cluster": 1.28}, {"member": "none", "note": "Its own record lists a doubt.", "r²SCAN+rVV10": 1.53, "HSE06-D3(BJ)": 1.71, "rev-vdW-DF2": 1.46, "RPBE": 1.56, "ωB97M-V on a cluster": 1.77}], "agreement": {"margin": 0.03, "all methods but RPBE and ωB97M-V on a cluster": {"on_each_member's_sign": {"agree": 2, "disagree": 0}, "on_each_pair's_order": {"agree": 1, "disagree": 0}}, "all methods": {"on_each_member's_sign": {"agree": 2, "disagree": 0}, "on_each_pair's_order": {"agree": 1, "disagree": 0}}, "HSE06-D3(BJ) against r²SCAN+rVV10": {"on_each_member's_sign": {"agree": 2, "disagree": 0}, "on_each_pair's_order": {"agree": 1, "disagree": 0}, "mean_difference": 0.14, "mean_absolute_difference_as_percent_of_the_mean_size": 10.4, "mean_absolute_difference_in_changes_between_members_as_percent_of_their_mean_size": 21.6}, "rev-vdW-DF2 against r²SCAN+rVV10": {"on_each_member's_sign": {"agree": 2, "disagree": 0}, "on_each_pair's_order": {"agree": 1, "disagree": 0}, "mean_difference": -0.03, "mean_absolute_difference_as_percent_of_the_mean_size": 3.0, "mean_absolute_difference_in_changes_between_members_as_percent_of_their_mean_size": 21.6}, "RPBE against r²SCAN+rVV10": {"on_each_member's_sign": {"agree": 2, "disagree": 0}, "on_each_pair's_order": {"agree": 1, "disagree": 0}, "mean_difference": 0.195, "mean_absolute_difference_as_percent_of_the_mean_size": 14.5, "mean_absolute_difference_in_changes_between_members_as_percent_of_their_mean_size": 89.2}, "ωB97M-V on a cluster against r²SCAN+rVV10": {"on_each_member's_sign": {"agree": 2, "disagree": 0}, "on_each_pair's_order": {"agree": 1, "disagree": 0}, "mean_difference": 0.18, "mean_absolute_difference_as_percent_of_the_mean_size": 13.4, "mean_absolute_difference_in_changes_between_members_as_percent_of_their_mean_size": 32.4}}}, {"quantity": "the largest rise on the whole way from the reactants to the products, any desorption included, in eV", "methods_and_checks": ["Plane-wave PAW DFT on slabs in VASP 6.6.1, with no zero-point terms. A learned potential proposed the structures, r²SCAN+rVV10 converged them, and any other method is a single point on those. Where 17 saddles from the same search were set against experiments, mostly for small molecules on silicon and metals, r²SCAN+rVV10's energy from the gas was off by 0.38 eV on average (70% of their mean size), and too low in 16. Against seven measured activation energies of eliminations from silanes, halodisilanes and germanes in the gas, r²SCAN+rVV10 with zero-point terms was off by 0.18 eV on average (8%), and missed our mark on the changes between like reactions (0.28 eV off, or about 100% of their mean size). On those molecules ωB97M-V (7%) and CCSD(T) (5%) met our marks. The highest step of one atom's removal didn't predict the measured activation energies of eight whole etches of Si and SiO₂, and missed our mark. Three of those, all by halogens or their atoms, had a stage for which no path to a stable product was found, and the other five were off by 0.8 eV on average (about 80%). These checks, and any counts of repeated searches, are from calculations in our DFT code, another code. The quickest 26 of 28 steps that were searched afresh in both codes had the same sort of outcome, though in one a search found only a part of the path. Their r²SCAN+rVV10 barriers and other energies differed by a mean 0.018 eV (under 2%), and by at most 0.05 eV but for two reaction energies (0.13 and 0.28 eV), whose searches probably found different products. The other 2 weren't compared. RPBE has no dispersion term, so can put a state that dispersion binds, as it does a large adsorbed molecule, far too high. The methods' agreement is therefore also counted without it. A value “on a cluster” is a hybrid's on the slab, corrected to the named method on a cluster that is cut from it, and so isn't independent of that hybrid's."], "members": [{"member": "H₂O", "note": "Its own record lists a doubt.", "r²SCAN+rVV10": 1.16, "HSE06-D3(BJ)": 1.26, "rev-vdW-DF2": 1.17, "RPBE": 1.52, "ωB97M-V on a cluster": 1.28}, {"member": "none", "note": "Its own record lists a doubt.", "r²SCAN+rVV10": 1.53, "HSE06-D3(BJ)": 1.71, "rev-vdW-DF2": 1.46, "RPBE": 1.56, "ωB97M-V on a cluster": 1.77}], "agreement": {"margin": 0.03, "all methods but RPBE and ωB97M-V on a cluster": {"on_each_member's_sign": {"agree": 2, "disagree": 0}, "on_each_pair's_order": {"agree": 1, "disagree": 0}}, "all methods": {"on_each_member's_sign": {"agree": 2, "disagree": 0}, "on_each_pair's_order": {"agree": 1, "disagree": 0}}, "HSE06-D3(BJ) against r²SCAN+rVV10": {"on_each_member's_sign": {"agree": 2, "disagree": 0}, "on_each_pair's_order": {"agree": 1, "disagree": 0}, "mean_difference": 0.14, "mean_absolute_difference_as_percent_of_the_mean_size": 10.4, "mean_absolute_difference_in_changes_between_members_as_percent_of_their_mean_size": 21.6}, "rev-vdW-DF2 against r²SCAN+rVV10": {"on_each_member's_sign": {"agree": 2, "disagree": 0}, "on_each_pair's_order": {"agree": 1, "disagree": 0}, "mean_difference": -0.03, "mean_absolute_difference_as_percent_of_the_mean_size": 3.0, "mean_absolute_difference_in_changes_between_members_as_percent_of_their_mean_size": 21.6}, "RPBE against r²SCAN+rVV10": {"on_each_member's_sign": {"agree": 2, "disagree": 0}, "on_each_pair's_order": {"agree": 1, "disagree": 0}, "mean_difference": 0.195, "mean_absolute_difference_as_percent_of_the_mean_size": 14.5, "mean_absolute_difference_in_changes_between_members_as_percent_of_their_mean_size": 89.2}, "ωB97M-V on a cluster against r²SCAN+rVV10": {"on_each_member's_sign": {"agree": 2, "disagree": 0}, "on_each_pair's_order": {"agree": 1, "disagree": 0}, "mean_difference": 0.18, "mean_absolute_difference_as_percent_of_the_mean_size": 13.4, "mean_absolute_difference_in_changes_between_members_as_percent_of_their_mean_size": 32.4}}}, {"quantity": "the saddle's energy from the gas, in eV", "methods_and_checks": ["Plane-wave PAW DFT on slabs in VASP 6.6.1, with no zero-point terms. A learned potential proposed the structures, r²SCAN+rVV10 converged them, and any other method is a single point on those. Where 17 saddles from the same search were set against experiments, mostly for small molecules on silicon and metals, r²SCAN+rVV10's energy from the gas was off by 0.38 eV on average (70% of their mean size), and too low in 16. Against seven measured activation energies of eliminations from silanes, halodisilanes and germanes in the gas, r²SCAN+rVV10 with zero-point terms was off by 0.18 eV on average (8%), and missed our mark on the changes between like reactions (0.28 eV off, or about 100% of their mean size). On those molecules ωB97M-V (7%) and CCSD(T) (5%) met our marks. The highest step of one atom's removal didn't predict the measured activation energies of eight whole etches of Si and SiO₂, and missed our mark. Three of those, all by halogens or their atoms, had a stage for which no path to a stable product was found, and the other five were off by 0.8 eV on average (about 80%). These checks, and any counts of repeated searches, are from calculations in our DFT code, another code. The quickest 26 of 28 steps that were searched afresh in both codes had the same sort of outcome, though in one a search found only a part of the path. Their r²SCAN+rVV10 barriers and other energies differed by a mean 0.018 eV (under 2%), and by at most 0.05 eV but for two reaction energies (0.13 and 0.28 eV), whose searches probably found different products. The other 2 weren't compared. RPBE has no dispersion term, so can put a state that dispersion binds, as it does a large adsorbed molecule, far too high. The methods' agreement is therefore also counted without it. A value “on a cluster” is a hybrid's on the slab, corrected to the named method on a cluster that is cut from it, and so isn't independent of that hybrid's."], "members": [{"member": "H₂O", "note": "Its own record lists a doubt.", "r²SCAN+rVV10": 0.22, "HSE06-D3(BJ)": 0.43, "rev-vdW-DF2": 0.3, "RPBE": 1.21, "ωB97M-V on a cluster": 0.46}, {"member": "none", "note": "Its own record lists a doubt.", "r²SCAN+rVV10": 1.14, "HSE06-D3(BJ)": 1.37, "rev-vdW-DF2": 1.11, "RPBE": 1.49, "ωB97M-V on a cluster": 1.41}], "agreement": {"margin": 0.03, "all methods but RPBE and ωB97M-V on a cluster": {"on_each_member's_sign": {"agree": 2, "disagree": 0}, "on_each_pair's_order": {"agree": 1, "disagree": 0}}, "all methods": {"on_each_member's_sign": {"agree": 2, "disagree": 0}, "on_each_pair's_order": {"agree": 1, "disagree": 0}}, "HSE06-D3(BJ) against r²SCAN+rVV10": {"on_each_member's_sign": {"agree": 2, "disagree": 0}, "on_each_pair's_order": {"agree": 1, "disagree": 0}, "mean_difference": 0.22, "mean_absolute_difference_as_percent_of_the_mean_size": 32.4, "mean_absolute_difference_in_changes_between_members_as_percent_of_their_mean_size": 2.2}, "rev-vdW-DF2 against r²SCAN+rVV10": {"on_each_member's_sign": {"agree": 2, "disagree": 0}, "on_each_pair's_order": {"agree": 1, "disagree": 0}, "mean_difference": 0.025, "mean_absolute_difference_as_percent_of_the_mean_size": 8.1, "mean_absolute_difference_in_changes_between_members_as_percent_of_their_mean_size": 12.0}, "RPBE against r²SCAN+rVV10": {"on_each_member's_sign": {"agree": 2, "disagree": 0}, "on_each_pair's_order": {"agree": 1, "disagree": 0}, "mean_difference": 0.67, "mean_absolute_difference_as_percent_of_the_mean_size": 98.5, "mean_absolute_difference_in_changes_between_members_as_percent_of_their_mean_size": 69.6}, "ωB97M-V on a cluster against r²SCAN+rVV10": {"on_each_member's_sign": {"agree": 2, "disagree": 0}, "on_each_pair's_order": {"agree": 1, "disagree": 0}, "mean_difference": 0.255, "mean_absolute_difference_as_percent_of_the_mean_size": 37.5, "mean_absolute_difference_in_changes_between_members_as_percent_of_their_mean_size": 3.3}}}, {"quantity": "the adsorption energy, in eV", "methods_and_checks": ["Plane-wave PAW DFT on slabs in VASP 6.6.1, with no zero-point terms. A learned potential proposed the structures, r²SCAN+rVV10 converged them, and any other method is a single point on those. Where 17 saddles from the same search were set against experiments, mostly for small molecules on silicon and metals, r²SCAN+rVV10's energy from the gas was off by 0.38 eV on average (70% of their mean size), and too low in 16. Against seven measured activation energies of eliminations from silanes, halodisilanes and germanes in the gas, r²SCAN+rVV10 with zero-point terms was off by 0.18 eV on average (8%), and missed our mark on the changes between like reactions (0.28 eV off, or about 100% of their mean size). On those molecules ωB97M-V (7%) and CCSD(T) (5%) met our marks. The highest step of one atom's removal didn't predict the measured activation energies of eight whole etches of Si and SiO₂, and missed our mark. Three of those, all by halogens or their atoms, had a stage for which no path to a stable product was found, and the other five were off by 0.8 eV on average (about 80%). These checks, and any counts of repeated searches, are from calculations in our DFT code, another code. The quickest 26 of 28 steps that were searched afresh in both codes had the same sort of outcome, though in one a search found only a part of the path. Their r²SCAN+rVV10 barriers and other energies differed by a mean 0.018 eV (under 2%), and by at most 0.05 eV but for two reaction energies (0.13 and 0.28 eV), whose searches probably found different products. The other 2 weren't compared. RPBE has no dispersion term, so can put a state that dispersion binds, as it does a large adsorbed molecule, far too high. The methods' agreement is therefore also counted without it. A value “on a cluster” is a hybrid's on the slab, corrected to the named method on a cluster that is cut from it, and so isn't independent of that hybrid's."], "members": [{"member": "H₂O", "note": "Its own record lists a doubt.", "r²SCAN+rVV10": -0.94, "HSE06-D3(BJ)": -0.84, "rev-vdW-DF2": -0.87, "RPBE": -0.3, "ωB97M-V on a cluster": -0.82}, {"member": "none", "note": "Its own record lists a doubt.", "r²SCAN+rVV10": -0.4, "HSE06-D3(BJ)": -0.34, "rev-vdW-DF2": -0.35, "RPBE": -0.06, "ωB97M-V on a cluster": -0.36}], "agreement": {"margin": 0.03, "all methods but RPBE and ωB97M-V on a cluster": {"on_each_member's_sign": {"agree": 2, "disagree": 0}, "on_each_pair's_order": {"agree": 1, "disagree": 0}}, "all methods": {"on_each_member's_sign": {"agree": 2, "disagree": 0}, "on_each_pair's_order": {"agree": 1, "disagree": 0}}, "HSE06-D3(BJ) against r²SCAN+rVV10": {"on_each_member's_sign": {"agree": 2, "disagree": 0}, "on_each_pair's_order": {"agree": 1, "disagree": 0}, "mean_difference": 0.08, "mean_absolute_difference_as_percent_of_the_mean_size": 11.9, "mean_absolute_difference_in_changes_between_members_as_percent_of_their_mean_size": 7.4}, "rev-vdW-DF2 against r²SCAN+rVV10": {"on_each_member's_sign": {"agree": 2, "disagree": 0}, "on_each_pair's_order": {"agree": 1, "disagree": 0}, "mean_difference": 0.06, "mean_absolute_difference_as_percent_of_the_mean_size": 9.0, "mean_absolute_difference_in_changes_between_members_as_percent_of_their_mean_size": 3.7}, "RPBE against r²SCAN+rVV10": {"on_each_member's_sign": {"agree": 2, "disagree": 0}, "on_each_pair's_order": {"agree": 1, "disagree": 0}, "mean_difference": 0.49, "mean_absolute_difference_as_percent_of_the_mean_size": 73.1, "mean_absolute_difference_in_changes_between_members_as_percent_of_their_mean_size": 55.6}, "ωB97M-V on a cluster against r²SCAN+rVV10": {"on_each_member's_sign": {"agree": 2, "disagree": 0}, "on_each_pair's_order": {"agree": 1, "disagree": 0}, "mean_difference": 0.08, "mean_absolute_difference_as_percent_of_the_mean_size": 11.9, "mean_absolute_difference_in_changes_between_members_as_percent_of_their_mean_size": 14.8}}}, {"quantity": "the reaction energy, in eV", "methods_and_checks": ["Plane-wave PAW DFT on slabs in VASP 6.6.1, with no zero-point terms. A learned potential proposed the structures, r²SCAN+rVV10 converged them, and any other method is a single point on those. Where 17 saddles from the same search were set against experiments, mostly for small molecules on silicon and metals, r²SCAN+rVV10's energy from the gas was off by 0.38 eV on average (70% of their mean size), and too low in 16. Against seven measured activation energies of eliminations from silanes, halodisilanes and germanes in the gas, r²SCAN+rVV10 with zero-point terms was off by 0.18 eV on average (8%), and missed our mark on the changes between like reactions (0.28 eV off, or about 100% of their mean size). On those molecules ωB97M-V (7%) and CCSD(T) (5%) met our marks. The highest step of one atom's removal didn't predict the measured activation energies of eight whole etches of Si and SiO₂, and missed our mark. Three of those, all by halogens or their atoms, had a stage for which no path to a stable product was found, and the other five were off by 0.8 eV on average (about 80%). These checks, and any counts of repeated searches, are from calculations in our DFT code, another code. The quickest 26 of 28 steps that were searched afresh in both codes had the same sort of outcome, though in one a search found only a part of the path. Their r²SCAN+rVV10 barriers and other energies differed by a mean 0.018 eV (under 2%), and by at most 0.05 eV but for two reaction energies (0.13 and 0.28 eV), whose searches probably found different products. The other 2 weren't compared. RPBE has no dispersion term, so can put a state that dispersion binds, as it does a large adsorbed molecule, far too high. The methods' agreement is therefore also counted without it. A value “on a cluster” is a hybrid's on the slab, corrected to the named method on a cluster that is cut from it, and so isn't independent of that hybrid's. A relay comes back unchanged, so it can't change this energy. Any differences here only show which forms of the surface and the product each case's search found."], "members": [{"member": "H₂O", "note": "Its own record lists a doubt.", "r²SCAN+rVV10": -0.98, "HSE06-D3(BJ)": -0.75, "rev-vdW-DF2": -0.84, "RPBE": -0.47, "ωB97M-V on a cluster": -0.98}, {"member": "none", "note": "Its own record lists a doubt.", "r²SCAN+rVV10": -0.98, "HSE06-D3(BJ)": -0.75, "rev-vdW-DF2": -0.84, "RPBE": -0.47, "ωB97M-V on a cluster": -0.98}], "agreement": {"margin": 0.03, "all methods but RPBE and ωB97M-V on a cluster": {"on_each_member's_sign": {"agree": 2, "disagree": 0}, "on_each_pair's_order": {"agree": 0, "disagree": 0, "too_close_to_tell": 1}}, "all methods": {"on_each_member's_sign": {"agree": 2, "disagree": 0}, "on_each_pair's_order": {"agree": 0, "disagree": 0, "too_close_to_tell": 1}}, "HSE06-D3(BJ) against r²SCAN+rVV10": {"on_each_member's_sign": {"agree": 2, "disagree": 0}, "on_each_pair's_order": {"agree": 0, "disagree": 0, "too_close_to_tell": 1}, "mean_difference": 0.23, "mean_absolute_difference_as_percent_of_the_mean_size": 23.5, "mean_absolute_difference_in_changes_between_members_as_percent_of_their_mean_size": null}, "rev-vdW-DF2 against r²SCAN+rVV10": {"on_each_member's_sign": {"agree": 2, "disagree": 0}, "on_each_pair's_order": {"agree": 0, "disagree": 0, "too_close_to_tell": 1}, "mean_difference": 0.14, "mean_absolute_difference_as_percent_of_the_mean_size": 14.3, "mean_absolute_difference_in_changes_between_members_as_percent_of_their_mean_size": null}, "RPBE against r²SCAN+rVV10": {"on_each_member's_sign": {"agree": 2, "disagree": 0}, "on_each_pair's_order": {"agree": 0, "disagree": 0, "too_close_to_tell": 1}, "mean_difference": 0.51, "mean_absolute_difference_as_percent_of_the_mean_size": 52.0, "mean_absolute_difference_in_changes_between_members_as_percent_of_their_mean_size": null}, "ωB97M-V on a cluster against r²SCAN+rVV10": {"on_each_member's_sign": {"agree": 2, "disagree": 0}, "on_each_pair's_order": {"agree": 0, "disagree": 0, "too_close_to_tell": 1}, "mean_difference": 0.0, "mean_absolute_difference_as_percent_of_the_mean_size": 0.0, "mean_absolute_difference_in_changes_between_members_as_percent_of_their_mean_size": null}}}]}